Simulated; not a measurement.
{"formula": "Pb2TeS", "space_group": "R-3m", "property": "effective masses", "method": {"name": "r²SCAN+rVV10 without spin–orbit coupling or phonons, as the bare bands' conductivity masses, averaged over each edge's carriers at 300 K", "program": "The DFT code and BoltzTraP2 26.3.1", "known_error": "In our tests on two lead chalcogenides, of whose gaps spin–orbit coupling takes much, masses without it were about four times the measured ones or more."}, "notes": ["A carrier's mass is the harmonic mean over directions.", "The distance to the next band is the least at one k-point, among the states within 0.1 eV of the edge.", "Coordinates of k are in the reciprocal axes of the conventional cell.", "The remaining notes are on the crystal's structure and ground state.", "The ground state's two gaps alone don't show whether spin–orbit coupling has inverted the bands.", "Without spin–orbit coupling, the gap in r²SCAN+rVV10 of a compound of Pb, Bi or Po can be far wider than the real one, as it is in PbTe and Bi₂Te₃.", "With spin–orbit coupling a gap in r²SCAN+rVV10 is usually too narrow, unless the bands are inverted, so it needn't be nearer the real one than the gap without."], "caution": "Some of these results are doubtful; see the notes after them.", "values": {"electron_mass_mₑ": 0.18, "electron_masses_by_direction_mₑ": {"in the ab plane": 0.19, "along c": 0.16}, "electron_density_of_states_mass_mₑ": 0.36, "effective_density_of_conduction_states_at_300_K_per_cm3": 5.4e+18, "conduction_bottom_at": "zone-boundary point k = (0, 0.5, 1)", "distance_to_the_next_conduction_band_eV": 0.96, "hole_mass_mₑ": 0.16, "hole_masses_by_direction_mₑ": {"in the ab plane": 0.15, "along c": 0.18}, "hole_density_of_states_mass_mₑ": 0.28, "effective_density_of_valence_states_at_300_K_per_cm3": 3.7e+18, "valence_top_at": "Γ", "distance_to_the_next_valence_band_eV": 0.78}, "structure": {"cell": {"a": 4.396, "c": 21.479}, "sites": [["Pb", "6c", 0, 0, 0.2414], ["Te", "3a", 0, 0, 0], ["S", "3b", 0, 0, 0.5]], "relaxed_in": "r²SCAN+rVV10", "starting_structure": "a calculated one from the Materials Project"}, "ground_state": {"method": "r²SCAN+rVV10", "program": "dft", "energy_above_hull_meV_per_atom": 23, "magnetic_order": "none"}, "notes_on_the_results": {"notes": ["Spin–orbit coupling, which is left out, takes much of HSE06's gap, so the real masses may be far from these, and even several times lighter.", "Spin–orbit coupling may invert these bands, which would make these masses false."]}, "run_times": {"this_property": ["r²SCAN+rVV10 single point with band energies, 4 runs (4 atoms, 196 k-points): from 11 s (bands at 58 k-points) to 19 s (bands at 255 k-points) on 4 vCPUs (Intel Xeon), summing to 61 s.", "r²SCAN+rVV10 single point with band energies, 2 runs (4 atoms, 196 k-points, bands at 320 k-points): 7 s each on 16 vCPUs (Intel Xeon).", "BoltzTraP2, band interpolation and Boltzmann transport (4 atoms, 2 bands, 795 irreducible k-points): 41 s on 4 vCPUs (AMD EPYC).", "Together these used 11 vCPU-minutes."]}}